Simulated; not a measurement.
{"formula": "V2(SO4)3", "space_group": "C2/c", "property": "electronic permittivity and Born charges", "method": {"name": "HSE06 perturbation theory, with the ions held, on the structure from r²SCAN+U (U = 1 eV on V), in its magnetic order", "program": "dft", "known_error": "In our tests of HSE06 on 15 magnetic insulators, beside four in which it gave no value or didn't finish, the electronic permittivity was typically 6% from the measured one, and no crystal's mean error was much over 10%, except in two compounds of Eu, whose values were 20 and 51% too high."}, "notes": ["The indices and the reflectance, at normal incidence, hold well below the gap and above the vibrations, and the polarisability is by Clausius and Mossotti's relation. A single permittivity is a mean over directions, and the single index and the reflectance follow from the mean electronic permittivity. The principal indices are listed lowest first, and the birefringence is their spread.", "Tensors have x along a and y in the plane of a and b, and a Born tensor is that of the atom at its site's listed position, with a row for each direction of the field. An element's sites are numbered in the structure's order.", "The structure's stability wasn't tested in HSE06.", "The remaining notes are on the crystal's structure and ground state.", "In our tests on oxides, the gap in r²SCAN with a U missed measured ones by 0.5 eV on average, and was about as often too wide as too narrow.", "r²SCAN+U can choose the wrong magnetic order, or give one to a crystal that really has none."], "caution": "Some of these results are doubtful; see the notes after them.", "structure": {"cell": {"a": 12.728, "b": 7.934, "c": 8.643, "beta": 113.5}, "sites": [["V", "8f", 0.127, 0.2421, 0.0194], ["S", "4e", 0, 0.4408, 0.25], ["S", "8f", 0.1438, 0.135, 0.6644], ["O", "8f", 0.0198, 0.125, 0.6181], ["O", "8f", 0.0681, 0.3335, 0.1861], ["O", "8f", 0.0789, 0.4527, 0.8866], ["O", "8f", 0.1858, 0.0367, 0.1485], ["O", "8f", 0.1787, 0.2616, 0.5795], ["O", "8f", 0.2, 0.1682, 0.8584]], "relaxed_in": "r²SCAN+U (U = 1 eV on V)", "starting_structure": "a calculated one from the Alexandria database"}, "values": {"electronic_permittivity": 3.13, "refractive_index": 1.77, "principal_refractive_indices": [1.732, 1.779, 1.793], "birefringence": 0.061, "reflectance_below_the_gap": 0.077, "electronic_polarisability_Å3_per_formula_unit": 19.8, "electronic_permittivity_tensor": [[3.04, 0, -0.07], [0, 3.21, 0], [-0.07, 0, 3.12]], "born_charges_e": [{"site": "V", "mean": 4.04, "tensor": [[3.95, -0.09, -0.24], [-0.62, 4.2, -0.32], [-0.23, -0.41, 3.97]]}, {"site": "S1", "mean": 4.78, "tensor": [[4.35, 0, -0.4], [0, 5.05, 0], [-0.58, 0, 4.96]]}, {"site": "S2", "mean": 4.12, "tensor": [[3.7, 0.08, 0.13], [-0.98, 4.41, 0.52], [0.17, 0.98, 4.24]]}, {"site": "O1", "mean": -1.64, "tensor": [[-2.63, 0.22, -0.72], [0.59, -1.03, 0.17], [-0.87, 0.04, -1.26]]}, {"site": "O2", "mean": -1.95, "tensor": [[-2.28, 0.95, 0.96], [1.17, -1.8, -0.71], [1.24, -0.74, -1.75]]}, {"site": "O3", "mean": -1.89, "tensor": [[-1.02, 0.38, -0.23], [0.54, -2.41, 1.27], [-0.4, 1.21, -2.23]]}, {"site": "O4", "mean": -1.91, "tensor": [[-1.01, -0.39, 0.06], [-0.53, -3.41, 0.82], [0.14, 1.18, -1.3]]}, {"site": "O5", "mean": -1.15, "tensor": [[-1.04, -0.31, 0.16], [-0.12, -1.31, 0.21], [0.11, 0.11, -1.11]]}, {"site": "O6", "mean": -2.01, "tensor": [[-1.84, -0.04, 0.09], [0.09, -1.16, -0.78], [0.12, -0.65, -3.04]]}]}, "ground_state": {"method": "r²SCAN+U", "program": "dft", "energy_above_hull_meV_per_atom": 59, "magnetic_order": "ferromagnetic"}, "notes_on_the_results": {"notes": ["Where the gap without exact exchange is narrow or closed, as it is here, HSE06's electronic permittivity can be far off.", "The remaining notes are on the crystal's structure and ground state.", "The crystal lies 59 meV per atom above another structure of this formula, one from the Materials Project in space group P2_1/c."]}, "run_times": {"this_property": ["HSE06 single point (34 atoms, 24 k-points, spin-polarised): 26 min on 16 vCPUs (Intel Xeon).", "HSE06 DFPT permittivity and Born charges with their ground state (34 atoms, 24 k-points, further k-points of its own for the field's response, spin-polarised): 15 min on 32 vCPUs (Intel Xeon).", "Together these used 15 vCPU-hours."]}}